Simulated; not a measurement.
{"formula": "PdSn4Se3", "space_group": "Pm", "property": "optical response and colour of a metal", "method": {"name": "r²SCAN+rVV10", "program": "dft", "known_error": "In our tests on 21 metals, its reflectance near 633 nm missed the measured one by 4 percentage points in the median, but by 19 to 28 in copper, TiN and AuAl₂, and in an earlier test by 38 in VN."}, "notes": ["The spectrum is that of independent particles, without local fields or spin–orbit coupling. The free electrons' damping isn't calculated, but taken as 0.1 eV. The transitions between bands are smeared by 0.1 eV, and their lifetimes, which would smooth peaks and dips, are left out.", "A reflectance is a flat surface's at normal incidence, and the colour is that of its mirror reflection in daylight. They and ε are means over polarisations. The film is free-standing and has that mean ε, and the sunlight is AM1.5G. The sphere is far smaller than the wavelength, and a value for a range is a mean over photon energy. The dip is the lowest clear local minimum from 390 to 750 nm, and its place is only rough.", "Local fields would change ε most for light polarised perpendicular to its layers.", "The lowest plasmon is taken as the first energy at which ε₁ rises through zero with an ε₂ under 2, or under 5 if that zero is sharp. The strongest peak of energy loss can lie far higher. Over 8 eV ε₁ often grazes zero, so the plasmon can be many eV wide, and another zero could have counted. Its energy hasn't been tested against measurement."], "structure": {"cell": {"a": 4.124, "b": 4.065, "c": 11.997, "beta": 100.05}, "sites": [["Pd", "1a", 0, 0, 0], ["Sn", "1a", 0.1126, 0, 0.224], ["Sn", "1a", 0.8605, 0, 0.7712], ["Sn", "1b", 0.242, 0.5, 0.4989], ["Sn", "1b", 0.5082, 0.5, 0.0181], ["Se", "1a", 0.7757, 0, 0.5423], ["Se", "1b", 0.3697, 0.5, 0.7349], ["Se", "1b", 0.6257, 0.5, 0.2511]], "relaxed_in": "r²SCAN+rVV10", "starting_structure": "a calculated one from the Open Quantum Materials Database"}, "values": {"unscreened_plasma_energy_of_free_electrons_eV": 3.49, "least_unscreened_plasma_energy_over_polarisations_eV": 0.76, "polarisation_of_plasmon_and_onset": "in the direction in which the crystal conducts best", "lowest_plasmon_eV": 15.67, "interband_onset_eV": null, "reflectance_percent": {"450 nm": 52, "550 nm": 54, "633 nm": 56, "650 nm": 56}, "permittivity_at_633_nm": {"ε1": 7.1, "ε2": 28}, "dip_in_reflectance": {"wavelength_nm": 460, "reflectance_percent": 51}, "interband_ε2": {"0.5 eV": 12, "0.75 eV": 12, "1 eV": 12, "1.25 eV": 15, "1.5 eV": 20, "2 eV": 27, "3 eV": 23, "5 eV": 6.5}, "colour_CIELAB": {"L*": 79, "a*": 1, "b*": 1, "C*": 2}, "sunlight_absorbed_by_an_opaque_piece_percent": 47, "daylight_through_a_10_nm_film_percent": 18, "width_of_hyperbolic_range_eV": 0.33, "absorption_of_a_small_sphere_in_water_um2_per_um3": {"400 to 700 nm": 9.8, "700 to 1350 nm": 3.4}, "mean_interband_ε2_from_800_to_2500_nm": 14}, "ground_state": {"method": "r²SCAN+rVV10", "program": "dft", "energy_above_hull_meV_per_atom": 116, "magnetic_order": "none"}, "notes_on_the_results": {"notes": ["The free electrons' plasma energy is 3.49 eV (4.3 along a, 4.2 along b and 0.8 perpendicular to the ab plane). The plasmon is given for light polarised in the direction in which the crystal conducts best. That polarisation's ε₁ first rises through zero at 0.83 eV, but with an ε₂ of 18 that is too damped to count as a plasmon. The lowest zero that is sharp, or has little loss, is the plasmon at 15.67 eV.", "Up to 8 eV, the mean ε₂ of the transitions between bands has a local peak of 31 at 1.8 eV. For light polarised in the direction in which the crystal conducts best, the ε₂ of the transitions between bands is already over 1 at 0.3 eV, the lowest energy that is looked at, so no onset is given. A clear window, in which it stays under 1 just above the plasmon, is looked for only where the plasmon lies under 5 eV.", "At 633 nm, depending on the polarisation, the reflectance runs from 50 to 60%, a contrast of 10 points.", "The absorption of a small sphere of it in water has no strong, clear peak between 0.5 and 5 eV, but rises to 83 μm² per μm³ by 5 eV. The sphere's plasmon needs ε₁ near −3.5 and a small ε₂.", "From 0.3 eV, the lowest energy that is looked at, to 0.63 eV the crystal is hyperbolic: ε₁ is negative for one polarisation and positive for another, and in both larger in size than ε₂. The loss matters least at 0.48 eV, where ε is −56 + 32i along a and 23 + 3.1i perpendicular to the ab plane. Its upper end is set by the negative ε₁, and just beyond it ε is −17 + 17i along a."]}, "run_times": {"this_property": ["r²SCAN+rVV10 single point with independent-particle optics (8 atoms, 324 k-points, 124 bands, k·p interpolation between the k-points): 69 s on 16 vCPUs (Intel Xeon)."]}}